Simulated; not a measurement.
{"property": "hyperfine couplings of a paramagnetic defect, as ESR and ENDOR would see them", "host": "orthorhombic Si₂N₂O", "formula": "Si2N2O", "defect": "Co on a site of Si", "symbol": "Co_Si", "charge": 1, "spin_S": "3", "method": "Every coupling is calculated by DFT, and not measured, in the plane-wave PAW program VASP 6.6.1 (a patched build), with the tensors as in Szász, Hornos, Marsman and Gali (Phys. Rev. B 88, 075202). Each is under its method's name: the screened hybrid HSE06; DD-PBE0, an unscreened hybrid with a share of 1/ε∞ = 0.311 of exact exchange (with ε∞ from r²SCAN in our DFT code); the meta-GGA r²SCAN; or the GGA PBEsol. With less exact exchange a trapped carrier tends to spread further. The cell has 160 sites, on r²SCAN's lattice from our DFT code, with the Γ point alone, a cutoff of 400 eV and the PAW files Co_pv, N, O and Si_GW. The starting structure and the spin came from an earlier search over sites, shapes and spins, in r²SCAN and HSE06 in our DFT code. HSE06 relaxed it at that spin, aiming at forces under 0.05 eV/Å. Each method was then made self-consistent at that one structure and spin, from HSE06's orbitals. The contact term includes VASP's perturbative term for the core's polarisation at Co, N and O, which VASP finds with a GGA's potential in every method. It leaves out the frozen core's polarisation at Si. No zero-field splitting is given, since this method can't give one for spins on heavier atoms or on separate anions. The calculation is scalar-relativistic, with no spin–orbit coupling, and so has no g shift and no orbital term. It has no vibrations either. Nuclear spins, moments and abundances are from EasySpin's table, after Stone (IAEA INDC(NDS)-0658 and 0650).", "lab_check": "For transition-metal guests' own nuclei, the method missed its check against 28 measured couplings: HSE06's median error in a coupling's size was 39%, with 8 within 30%. DD-PBE0's was 39%, r²SCAN's 51% and PBEsol's 48%. Even the 16 d³ and d⁵ ions of V to Fe, which have little orbital moment, were all too small in size in HSE06, by 30 to 57%. The 5 d⁷ and d⁸ ions of Co, Ni and Cu, whose orbital term is left out, were all too large, by 15 to 216%. For nuclei other than transition-metal guests' own, the method passed its check against 73 measured couplings of 45 centres: HSE06's median error in a coupling's size was 7%, with 65 within 30%. DD-PBE0's was 7%, r²SCAN's 10% and PBEsol's 19%. HSE06's median error in 16 measured quadrupole couplings' sizes was 8%, and 58 of 71 centres had the point group of their source's model. Signs weren't checked, and many of the measured values were read from abstracts or from others' tables. Another 8 measured centres have no finished calculation.", "known_error": "In tests in HSE06 on a few centres, the largest coupling of the atom with the most spin changed by up to 7% in a cell twice as large (5 centres, in SiC, AlN, Si₃N₄ and HfO₂), by up to 3% with a higher cutoff and finer grids (9 centres), and by under 1% when relaxed further (10). In the first two of those tests, weaker couplings changed by up to 11% and 6%. All of those were at the Γ point. For five more centres in smaller cells of InGaZnO₄, In₂O₃ and ZnO, three of them at a mean-value point, the higher cutoff and finer grids changed none by over 4%. In narrower gaps the spin reaches further, and the errors are larger: for Se⁺ in Si, in PBEsol, 512 sites on a mesh changed the nearest Si's coupling by about 20%, and a weaker one by over a factor of two. Each PAW file was tested on a few small radicals or free ions, against all-electron X2C in PySCF in the same functional, with the coupling's operator by our own code. Each isotope below has VASP's error in a for the worst test with s-like spin, and for the worst with pure p or d spin, whose a comes from polarisation alone, where there was such a test. Those errors are percentages of the all-electron HSE06 value, and a positive one lies on the side away from zero. With p or d spin, much of r²SCAN's and PBEsol's difference from HSE06 in a is this error in the core's treatment, so b and the atoms' spins compare the functionals more fairly. The field gradients weren't tested in that way. Quadrupole couplings of B, Zn, Ga, Ge and In may be somewhat off. Searching 47 defects again, with three times the random moves, found a state that was over 0.1 eV lower at 5 of their 154 stable charges (3%), all in oxides.", "definitions": "Couplings are for H = S·A·I, with the state's whole spin S, and include the sign of the isotope's magnetic moment. The isotropic part a is the contact term. The axial part b is half of the dipolar principal value of largest size, so an axial tensor has a + 2b along its axis and a − b across it. At g = 2, 28.0 MHz splits a line by 1 mT. Vzz is the electric field gradient's principal value of largest size, and η is |Vxx − Vyy|/|Vzz|. In the methods other than HSE06, b and Vzz are from the principal values whose axes lie nearest to HSE06's. An atom's spin is the net spin, in electrons, of all the space that is nearer to it than to any other atom, so a vacancy's is shared among its neighbours. The parts by angular momentum are those within its PAW sphere, which misses much of a diffuse orbital and can take in some of a neighbour's. Places are in Å from the defect's middle. They and the axes are in the Cartesian frame of the primitive cell below. A small v is a vacancy.", "notes": ["Another state, with Sz = 2, was relaxed too, and in HSE06 lies 0.11 eV above this one. That one has opposed spins, and so is a mixture of spin states, whose own energies usually lie further apart.", "In PBEsol a level is partly filled, or a filled one lies above an empty one, so there the state isn't a gapped ground state at this spin.", "Spin lies in the d shell of Co. Except in high-spin d⁵ and octahedral d³, the missing orbital term can change its couplings by up to a factor of three, or even their sign."], "structure_in_HSE06": {"in_words": "One Co lies on a 4-fold site of Si, with 1 O at 1.74 Å and 3 N at 1.80 to 1.91 Å.", "atoms_as_element_x_y_z_spin": ["Co 0.00 0.00 0.00 3.09", "O 1.64 0.26 0.53 0.37", "N -0.52 -0.23 -1.71 0.47", "N -1.11 1.26 0.88 0.80", "N -0.55 -1.61 0.87 0.80"]}, "spin_on_all_atoms_by_element": {"HSE06": {"Co": 3.1, "N": 2.33, "O": 0.49, "Si": 0.08}, "DD-PBE0": {"Co": 3.12, "N": 2.35, "O": 0.45, "Si": 0.07}, "r²SCAN": {"Co": 3.04, "N": 2.33, "O": 0.55, "Si": 0.08}, "PBEsol": {"Co": 2.94, "N": 2.32, "O": 0.6, "Si": 0.14}}, "isotopes": {"⁵⁹Co": {"I": "7/2", "γ/2π_MHz/T": 10.077, "Q_barn": 0.42, "natural_abundance_percent": 100.0, "tests_on_radicals": {"with pure d spin": {"all_electron_a_in_HSE06_MHz": -307, "VASP's_error_percent": {"HSE06": 6, "r²SCAN": 34, "PBEsol": 7}}}}, "¹⁷O": {"I": "5/2", "γ/2π_MHz/T": -5.774, "Q_barn": -0.0256, "natural_abundance_percent": 0.038, "tests_on_radicals": {"with s-like spin": {"all_electron_a_in_HSE06_MHz": -275, "VASP's_error_percent": {"HSE06": 3, "r²SCAN": 15, "PBEsol": 6}}, "with pure p spin": {"all_electron_a_in_HSE06_MHz": -58.8, "VASP's_error_percent": {"HSE06": 5, "r²SCAN": 69, "PBEsol": 19}}, "VASP's_error_in_b_in_HSE06_percent": 2}}, "¹⁴N": {"I": "1", "γ/2π_MHz/T": 3.078, "Q_barn": 0.02044, "natural_abundance_percent": 99.632, "tests_on_radicals": {"with s-like spin": {"all_electron_a_in_HSE06_MHz": 127, "VASP's_error_percent": {"HSE06": 2, "r²SCAN": 13, "PBEsol": 5}}, "with pure p spin": {"all_electron_a_in_HSE06_MHz": 26.2, "VASP's_error_percent": {"HSE06": 6, "r²SCAN": 67, "PBEsol": 22}}, "VASP's_error_in_b_in_HSE06_percent": 3}}, "²⁹Si": {"I": "1/2", "γ/2π_MHz/T": -8.465, "natural_abundance_percent": 4.6832, "tests_on_radicals": {"with s-like spin": {"all_electron_a_in_HSE06_MHz": -416, "VASP's_error_percent": {"HSE06": 1, "r²SCAN": -5, "PBEsol": 2}}, "with pure p spin": {"all_electron_a_in_HSE06_MHz": -145, "VASP's_error_percent": {"HSE06": 3, "r²SCAN": -15, "PBEsol": 8}}, "VASP's_error_in_b_in_HSE06_percent": -1}}}, "about_the_shells": "No symmetry was imposed on the runs. The approximate point group has those of the crystal's operations that keep the nearby atoms within 0.07 Å (0.2 Å in a flexible network, if its bonds match), and the main spins and their couplings within 15%, in HSE06 or on a mesh if one was run. Spins and tensors are averaged over it, since the supercell and its k-point often have less symmetry than the defect. Where they split like nuclei by more than that, the group found is too low. A shell is the nuclei of one element that lie about as far from the defect's middle and whose principal values match within about 5% of the largest, by symmetry or by chance. Its values are their mean, and its place, neighbours and axis are those of one of them. Only the defect's own atoms, those with the most spin and the most strongly coupled are given, and none that lies nearly as close to the defect's image in the next cell. The values are for one frozen structure, whose spin can be gathered on fewer atoms than ESR finds. A real centre that hops or tunnels between like distortions shows their average, and one on another of the host's sites may differ.", "approximate_point_group": "C1", "shells": [{"nucleus": "⁵⁹Co", "count": 1, "role": "the defect's own and the one with the most spin in HSE06", "place_Å": "0.00 0.00 0.00", "neighbours": "1 O at 1.74 Å and 3 N at 1.80 to 1.91 Å", "spin_on_each_atom": {"HSE06": 3.095, "DD-PBE0": 3.124, "r²SCAN": 3.045, "PBEsol": 2.941}, "spin_in_its_sphere_in_HSE06": {"s": -0.004, "p": 0.079, "d": 2.968}, "isotropic_a_MHz": {"HSE06": -103, "DD-PBE0": -108, "r²SCAN": -88.5, "PBEsol": -72.0}, "core's_part_of_a_in_HSE06_MHz": -127, "axial_b_MHz": {"HSE06": 17.0, "DD-PBE0": 20.7, "r²SCAN": 8.53}, "principal_values_in_HSE06_MHz": [-127, -114, -69.5], "axis_of_b_in_HSE06": "0.65 -0.15 0.74", "quadrupole_coupling_eQVzz/h_MHz": {"HSE06": 85.9, "DD-PBE0": 96.0, "r²SCAN": 69.1, "PBEsol": 60.8}, "η_in_HSE06": 0.69}, {"nucleus": "¹⁷O", "count": 1, "place_Å": "1.64 0.26 0.53", "from_the_nearest_atom_with_the_most_spin_Å": 1.74, "neighbours": "1 Si at 1.63 Å and 1 Co at 1.74 Å", "spin_on_each_atom": {"HSE06": 0.373, "DD-PBE0": 0.343, "r²SCAN": 0.397, "PBEsol": 0.395}, "spin_in_its_sphere_in_HSE06": {"s": 0.013, "p": 0.316}, "isotropic_a_MHz": {"HSE06": -15.8, "DD-PBE0": -16.1, "r²SCAN": -18.6, "PBEsol": -12.6}, "core's_part_of_a_in_HSE06_MHz": 8.85, "axial_b_MHz": {"HSE06": -3.86, "DD-PBE0": -3.38, "r²SCAN": -3.81, "PBEsol": -2.97}, "principal_values_in_HSE06_MHz": [-23.5, -14.3, -9.53], "axis_of_b_in_HSE06": "0.24 0.96 0.13", "quadrupole_coupling_eQVzz/h_MHz": {"HSE06": 2.63, "DD-PBE0": 2.49, "r²SCAN": 2.35, "PBEsol": 1.85}, "η_in_HSE06": 0.61}, {"nucleus": "¹⁴N", "count": 1, "place_Å": "-0.55 -1.61 0.87", "from_the_nearest_atom_with_the_most_spin_Å": 1.91, "neighbours": "2 Si at 1.75 to 1.76 Å and 1 Co at 1.91 Å", "spin_on_each_atom": {"HSE06": 0.798, "DD-PBE0": 0.845, "r²SCAN": 0.691, "PBEsol": 0.603}, "spin_in_its_sphere_in_HSE06": {"s": 0.031, "p": 0.525}, "isotropic_a_MHz": {"HSE06": 10.8, "DD-PBE0": 11.2, "r²SCAN": 13.1, "PBEsol": 8.63}, "core's_part_of_a_in_HSE06_MHz": -6.44, "axial_b_MHz": {"HSE06": 4.66, "DD-PBE0": 5.17, "r²SCAN": 3.45, "PBEsol": 2.44}, "principal_values_in_HSE06_MHz": [20.2, 8.19, 4.13], "axis_of_b_in_HSE06": "0.85 -0.46 -0.26", "quadrupole_coupling_eQVzz/h_MHz": {"HSE06": 3.28, "DD-PBE0": 3.87, "r²SCAN": 1.9, "PBEsol": 0.84}, "η_in_HSE06": 0.22}, {"nucleus": "¹⁴N", "count": 1, "place_Å": "-1.11 1.26 0.88", "from_the_nearest_atom_with_the_most_spin_Å": 1.9, "neighbours": "2 Si at 1.75 to 1.76 Å and 1 Co at 1.90 Å", "spin_on_each_atom": {"HSE06": 0.8, "DD-PBE0": 0.842, "r²SCAN": 0.691, "PBEsol": 0.588}, "spin_in_its_sphere_in_HSE06": {"s": 0.029, "p": 0.523}, "isotropic_a_MHz": {"HSE06": 9.83, "DD-PBE0": 10.1, "r²SCAN": 12.2, "PBEsol": 7.67}, "core's_part_of_a_in_HSE06_MHz": -6.42, "axial_b_MHz": {"HSE06": 4.78, "DD-PBE0": 5.26, "r²SCAN": 3.55, "PBEsol": 2.4}, "principal_values_in_HSE06_MHz": [19.4, 6.93, 3.17], "axis_of_b_in_HSE06": "0.89 0.42 0.17", "quadrupole_coupling_eQVzz/h_MHz": {"HSE06": 3.44, "DD-PBE0": 4.0, "r²SCAN": 2.02, "PBEsol": 0.81}, "η_in_HSE06": 0.23}, {"nucleus": "¹⁴N", "count": 1, "place_Å": "-0.52 -0.23 -1.71", "from_the_nearest_atom_with_the_most_spin_Å": 1.8, "neighbours": "2 Si at 1.72 to 1.73 Å and 1 Co at 1.80 Å", "spin_on_each_atom": {"HSE06": 0.468, "DD-PBE0": 0.446, "r²SCAN": 0.466, "PBEsol": 0.448}, "spin_in_its_sphere_in_HSE06": {"s": 0.017, "p": 0.307}, "isotropic_a_MHz": {"HSE06": 5.95, "DD-PBE0": 6.06, "r²SCAN": 7.52, "PBEsol": 4.6}, "core's_part_of_a_in_HSE06_MHz": -3.9, "axial_b_MHz": {"HSE06": 1.89, "DD-PBE0": 1.84, "r²SCAN": 1.57, "PBEsol": 1.38}, "principal_values_in_HSE06_MHz": [9.72, 5.9, 2.24], "quadrupole_coupling_eQVzz/h_MHz": {"HSE06": -0.65, "DD-PBE0": -0.65, "r²SCAN": -0.51, "PBEsol": -0.47}, "η_in_HSE06": 0.61}, {"nucleus": "²⁹Si", "count": 2, "place_Å": "-1.45 -2.88 0.05", "from_the_nearest_atom_with_the_most_spin_Å": 3.22, "neighbours": "1 O at 1.61 Å and 3 N at 1.71 to 1.76 Å", "spin_on_each_atom": {"HSE06": 0.006, "DD-PBE0": 0.005, "r²SCAN": 0.006, "PBEsol": 0.014}, "spin_in_its_sphere_in_HSE06": {"s": -0.003, "p": -0.005, "d": 0.005}, "isotropic_a_MHz": {"HSE06": 3.82, "DD-PBE0": 4.25, "r²SCAN": 3.25, "PBEsol": 1.61}, "axial_b_MHz": {"HSE06": -0.35, "DD-PBE0": -0.32, "r²SCAN": -0.37, "PBEsol": -0.43}, "principal_values_in_HSE06_MHz": [4.34, 3.99, 3.12], "axis_of_b_in_HSE06": "0.49 0.81 0.33"}, {"nucleus": "²⁹Si", "count": 1, "place_Å": "-0.10 -1.73 2.56", "from_the_nearest_atom_with_the_most_spin_Å": 3.09, "neighbours": "1 O at 1.61 Å and 3 N at 1.71 to 1.75 Å", "spin_on_each_atom": {"HSE06": 0.008, "DD-PBE0": 0.007, "r²SCAN": 0.009, "PBEsol": 0.017}, "spin_in_its_sphere_in_HSE06": {"s": -0.002, "p": -0.005, "d": 0.007}, "isotropic_a_MHz": {"HSE06": 3.46, "DD-PBE0": 4.01, "r²SCAN": 2.63, "PBEsol": 0.76}, "axial_b_MHz": {"HSE06": -0.36, "DD-PBE0": -0.34, "r²SCAN": -0.36, "PBEsol": -0.41}, "principal_values_in_HSE06_MHz": [3.99, 3.66, 2.75], "axis_of_b_in_HSE06": "0.16 -0.37 0.92"}, {"nucleus": "²⁹Si", "count": 1, "place_Å": "3.17 -0.07 0.11", "from_the_nearest_atom_with_the_most_spin_Å": 3.18, "neighbours": "1 O at 1.63 Å and 3 N at 1.71 Å", "spin_on_each_atom": {"HSE06": 0.01, "DD-PBE0": 0.01, "r²SCAN": 0.008, "PBEsol": 0.015}, "spin_in_its_sphere_in_HSE06": {"s": 0.001, "p": 0.004, "d": 0.006}, "isotropic_a_MHz": {"HSE06": -1.82, "DD-PBE0": -1.88, "r²SCAN": -1.99, "PBEsol": -3.55}, "axial_b_MHz": {"HSE06": -0.76, "DD-PBE0": -0.75, "r²SCAN": -0.74, "PBEsol": -0.76}, "principal_values_in_HSE06_MHz": [-3.35, -1.15, -0.98], "axis_of_b_in_HSE06": "0.97 -0.15 -0.18"}], "agreement_between_methods": {"about": "Each is against HSE06. The overlap is 1 − Σ|s − s′|/Σ(|s| + |s′|) over all atoms, and is 1 where their spins are the same. The counts and the mean are over the shells above that have a principal value of 5 MHz or more in HSE06, and the mean is of the changes' sizes, in the principal value whose axis lies nearest to that of HSE06's largest.", "DD-PBE0": {"overlap_of_the_atoms'_spins": 0.98, "shells_with_the_same_sign_of_a": "5 of 5", "same_strongest_shell": true, "mean_change_in_the_largest_principal_value_percent": 4}, "r²SCAN": {"overlap_of_the_atoms'_spins": 0.95, "shells_with_the_same_sign_of_a": "5 of 5", "same_strongest_shell": true, "mean_change_in_the_largest_principal_value_percent": 8}, "PBEsol": {"overlap_of_the_atoms'_spins": 0.9, "shells_with_the_same_sign_of_a": "5 of 5", "same_strongest_shell": true, "mean_change_in_the_largest_principal_value_percent": 30}}, "host_crystal": {"space_group": "Cmc2_1", "primitive_cell_Å": ["0.0000 0.0000 4.8559", "4.4423 2.7505 0.0000", "-4.4423 2.7505 0.0000"], "supercell_matrix": [[-2, 2, 1], [-2, -2, -1], [0, -2, 1]], "nearest_image_Å": 13.5}, "run_times": ["a rough start in PBEsol or PBEsol+U, an HSE06 relaxation, and the couplings in HSE06 and then in the three other methods, in VASP (160 atoms): 10,958 s on 16 vCPUs (AMD EPYC).", "a rough start in PBEsol or PBEsol+U and an HSE06 relaxation of the other state, in VASP (160 atoms): 9,702 s on 16 vCPUs (Intel Xeon)."]}